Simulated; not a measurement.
{"formula": "ZnMnAs2O7", "space_group": "P2_1/c", "property": "relaxed structure and formation energy", "method": {"name": "r²SCAN+U (U = 1.7 eV on Mn)", "program": "dft", "known_error": "On oxides and halides with a U in our tests, it missed measured formation enthalpies by 0.03 eV per atom and volumes by 1% on average. Its competing phases and elements may have used any of our builds. Put on one zero, their energies agreed within 0.13 meV per atom in nine of ten, but about one magnetic run in fifty ended in another state."}, "notes": ["The hull is built from a list of measured and predicted phases of these elements, in the same method. Most of those were relaxed by a learned potential and then loosely by DFT, which in a few left the potential's cell as it was.", "The energies of the metals with a U, and of O₂, F₂ and Cl₂, each have a shift that is fitted to measured formation enthalpies.", "A label such as As1 counts that element's sites, in the structure's order.", "The formation energy is relative to hcp Zn, Mn's fitted energy, black As (not its usual form) and O₂'s fitted energy.", "In our tests on oxides of divalent Mn or Ni, the gap in r²SCAN with a U was mostly too narrow, by up to 1.8 eV.", "r²SCAN+U can choose the wrong magnetic order, or give one to a crystal that really has none."], "caution": "Some of these results are doubtful; see the notes after them.", "values": {"formation_energy_eV_per_atom": -1.658, "energy_above_hull_meV_per_atom": 11, "band_gap_eV": 2.02, "gap_is_direct": false, "least_direct_gap_eV": 2.09, "density_g_per_cm3": 4.71, "volume_Å3_per_atom": 12.24, "magnetic_order": "antiferromagnetic", "kind_of_order_is_decided_in_this_method": true, "net_moment_μB_per_formula_unit": 0.0, "dimensions_of_bonding": 3, "is_polar": false, "nearest_neighbours_Å": {"As–O": 1.67, "Zn–O": 2.06, "Mn–O": 2.11}, "neighbours": {"Zn": "6 O at 2.06 to 2.16 Å", "Mn": "6 O at 2.11 to 2.40 Å", "As1 and As2": "4 O at 1.67 to 1.73 Å [AsO₄ tetrahedron, angles 98 to 115°]", "O1": "1 As at 1.68 Å and 2 Zn at 2.06 and 2.16 Å", "O2, O5, O6 and O7": "1 As at 1.67 to 1.68 Å, 1 Zn at 2.06 to 2.15 Å and 1 Mn at 2.11 to 2.35 Å", "O3": "1 As at 1.67 Å and 2 Mn at 2.11 and 2.40 Å", "O4": "2 As at 1.73 Å (156° apart)"}, "shortest_distances_of_other_pairs_Å": {"Zn–Mn": 3.33, "Zn–Zn": 3.4, "Mn–Mn": 3.56}, "lowest_mixture_of_other_formulas": [{"formula": "Zn3(AsO4)2", "space_group": "P2_1/c", "share_of_atoms": 0.394, "formation_energy_eV_per_atom": -1.62, "structure_is_from": "the Materials Project"}, {"formula": "Mn2As2O7", "space_group": "C2/m", "share_of_atoms": 0.333, "formation_energy_eV_per_atom": -1.753, "structure_is_from": "the Materials Project"}, {"formula": "MnAs2O6", "space_group": "P-31m", "share_of_atoms": 0.273, "formation_energy_eV_per_atom": -1.639, "structure_is_from": "the Materials Project"}], "energy_above_that_mixture_meV_per_atom": 11}, "structure": {"cell": {"a": 7.29, "b": 8.653, "c": 9.575, "beta": 116.89}, "sites": [["Zn", "4e", 0.2419, 0.0594, 0.1233], ["Mn", "4e", 0.2579, 0.0555, 0.6247], ["As", "4e", 0.0225, 0.74, 0.7154], ["As", "4e", 0.4816, 0.7465, 0.04], ["O", "4e", 0.0065, 0.5804, 0.6106], ["O", "4e", 0.1485, 0.2464, 0.7122], ["O", "4e", 0.0334, 0.598, 0.1243], ["O", "4e", 0.247, 0.7025, 0.8831], ["O", "4e", 0.3562, 0.2536, 0.5404], ["O", "4e", 0.4645, 0.5898, 0.626], ["O", "4e", 0.4948, 0.087, 0.3528]], "relaxed_in": "r²SCAN+U (U = 1.7 eV on Mn)", "before_relaxation": {"source": "a calculated one from the Materials Project", "space_group": "P2_1/c", "cell": {"a": 7.418, "b": 8.868, "c": 9.767, "beta": 114.72}, "sites": [["Zn", "4e", 0.2208, 0.0792, 0.1071], ["Mn", "4e", 0.3088, 0.0513, 0.6756], ["As", "4e", 0.0645, 0.7218, 0.7486], ["As", "4e", 0.4845, 0.7279, 0.0434], ["O", "4e", 0.0276, 0.5877, 0.6117], ["O", "4e", 0.13, 0.2307, 0.7005], ["O", "4e", 0.1352, 0.6098, 0.212], ["O", "4e", 0.2549, 0.645, 0.9171], ["O", "4e", 0.3579, 0.2348, 0.544], ["O", "4e", 0.4479, 0.6018, 0.6081], ["O", "4e", 0.4595, 0.0872, 0.3241]]}}, "notes_on_the_results": {"notes": ["DFT reaches this structure both by itself and after a learned potential has taken the relaxation's first steps. No distortion of lower symmetry was looked for, except any that an order of spins or orbitals brings, so the crystal may be unstable against one.", "The crystal's relaxation moved far from the starting structure.", "Through its 6 O, Zn shares edges with 1 Zn and 2 Mn, and corners with 6 As. Through its 6 O, Mn shares edges with 2 Zn and 1 Mn, and corners with 6 As. Through its 4 O, each As shares corners with 3 Zn, 3 Mn and 1 As (As–O–As 156°).", "No other structure of this formula was found to lie lower.", "Occupations of the d shells' natural orbitals, out of 1 for each spin, with U = 1.7 eV on Mn: Mn, majority 1.00 × 2, 0.99 × 3 and minority 0.09, 0.06, 0.03 × 2, 0.02.", "The band gap is indirect, from the zone-boundary point k = (0.5, 0, 0) to Γ. The least direct gap lies at Γ. Here k is in the reciprocal axes of the conventional cell."]}, "run_times": {"relaxation_and_ground_state": ["The learned potential PET-OMat, first guess at the structure, which DFT may not use (44 atoms): 19 s on 4 vCPUs (AMD EPYC).", "r²SCAN+U single point, 20 runs (spin-polarised): from 15 s (44 atoms, 24 k-points, light settings) to 82 s (44 atoms, 72 k-points) on 16 vCPUs (AMD EPYC), summing to 9.0 min.", "r²SCAN+U relaxation, 2 runs (44 atoms, spin-polarised): 33 s (24 k-points, 6 steps) and 34 s (12 k-points, 9 steps) on 16 vCPUs (AMD EPYC).", "r²SCAN+U single point with band energies, 2 runs (44 atoms, 72 k-points, spin-polarised): 50 s (bands at 25 k-points) and 1.7 min (bands at 80 k-points) on 16 vCPUs (AMD EPYC).", "Together these used 3.4 vCPU-hours."]}}